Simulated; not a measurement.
{"formula": "CsCrI3", "space_group": "Pbcn", "property": "band gap and magnetic moments under pressure", "method": {"name": "r²SCAN+U+rVV10 (U = 1 eV on Cr), from cells of slightly less and more volume with the shape and atoms relaxed, at 0 K", "program": "dft", "known_error": "In our tests of r²SCAN on nine mostly stiff crystals without moments, the gap's dE/d ln V was on average 1.0 eV from the measured one and its dE/dP 7 meV per GPa, though a soft crystal's error per GPa can be many times that, and those tests say nothing of a magnet's slopes."}, "notes": ["The slopes leave out spin–orbit coupling, which can change them.", "The remaining notes are on the crystal's structure and ground state.", "In our tests on five chlorides and bromides, the gap in r²SCAN with a U was up to 1.5 eV too narrow.", "r²SCAN+U+rVV10 can choose the wrong magnetic order, or give one to a crystal that really has none."], "structure": {"cell": {"a": 8.145, "b": 13.855, "c": 6.936}, "sites": [["Cs", "4c", 0, 0.3357, 0.25], ["Cr", "4a", 0, 0, 0], ["I", "4c", 0, 0.841, 0.25], ["I", "8d", 0.25, 0.0858, 0.2122]], "relaxed_in": "r²SCAN+U+rVV10 (U = 1 eV on Cr)", "starting_structure": "a calculated one from the Materials Project"}, "values": {"gap_slope_with_pressure_meV_per_GPa": -142, "gap_slope_with_log_volume_eV": 2.1, "least_direct_gap_slope_with_log_volume_eV": 1.61, "log_moment_slope_with_log_volume": 0.11, "hydrostatic_bulk_modulus_GPa": 14.9}, "ground_state": {"method": "r²SCAN+U+rVV10", "program": "dft", "energy_above_hull_meV_per_atom": 0, "band_gap_eV": 1.02, "band_gap_with_spin_orbit_eV": 0.94, "magnetic_order": "antiferromagnetic"}, "notes_on_the_results": {"notes": ["With 2% less and more volume (steps of 0.02 in ln V), and the shape and atoms relaxed, in the same magnetic order, the pressure changes by +0.32 and −0.28 GPa, which is a bulk modulus of 14.9 GPa. Each 1% of volume changes a by 0.33%, b by 0.27% and c by 0.39%.", "The r²SCAN+U+rVV10 gap changes by −42 meV when squeezed and by +42 meV when stretched, so dE/d ln V is 2.10 eV and dE/dP is −141.6 meV per GPa.", "The least direct gap changes by −31 meV when squeezed and by +33 meV when stretched, so its dE/d ln V is 1.61 eV and its dE/dP is −108.1 meV per GPa.", "The integral of the spin density's size, which is 0.87 μB per atom, changes by −0.22% when squeezed and by +0.21% when stretched, so d ln m/d ln V is 0.11."]}, "run_times": {"this_property": ["r²SCAN+U+rVV10 relaxation in a fixed cell, 6 runs (20 atoms, 48 k-points, spin-polarised): from 64 s (3 steps) to 2.1 min (4 steps) on 16 vCPUs (AMD EPYC), summing to 9.4 min.", "r²SCAN+U+rVV10 single point with band energies, 3 runs (20 atoms, 48 k-points, bands at 40 k-points, spin-polarised): 36 to 59 s each on 16 vCPUs (AMD EPYC), summing to 2.5 min.", "Together these used 3.2 vCPU-hours."]}}